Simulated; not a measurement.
{"formula": "CaMoO4", "space_group": "C2/m", "property": "dielectric response", "method": {"name": "r²SCAN perturbation theory, at 0 K", "program": "dft", "known_error": "In our tests against measurements, in r²SCAN, electronic permittivities under 5, in transition metals' compounds, were typically 10% off (4 crystals), and static ones under 20 were 4% off (85, mostly measured at room temperature)."}, "notes": ["The indices and the reflectance, at normal incidence, hold well below the gap and above the vibrations, and the polarisability is by Clausius and Mossotti's relation. A single permittivity is a mean over directions, and the single index and the reflectance follow from the mean electronic permittivity. The principal indices are listed lowest first, and the birefringence is their spread.", "Tensors have x along a and y in the plane of a and b, and a Born tensor is that of the atom at its site's listed position, with a row for each direction of the field. An element's sites are numbered in the structure's order.", "The listed frequencies are harmonic, at Γ and transverse, with each degenerate set given once, and a negative one is imaginary. Stability away from Γ wasn't calculated.", "The remaining notes are on the crystal's structure and ground state.", "In a wide-gap oxide of Ti, V, Nb, Ta, Mo or W, the gap in r²SCAN is typically 0 to 15% below the measured edge of absorption, by our tests."], "caution": "Some of these results are doubtful; see the notes after them.", "structure": {"cell": {"a": 10.997, "b": 10.059, "c": 7.465, "beta": 103.58}, "sites": [["Ca", "4g", 0, 0.1879, 0], ["Ca", "4i", 0.2117, 0, 0.3663], ["Mo", "4h", 0, 0.25, 0.5], ["Mo", "4i", 0.2684, 0, 0.9029], ["O", "4i", 0.1453, 0, 0.0316], ["O", "4i", 0.202, 0, 0.6658], ["O", "8j", 0.0445, 0.1551, 0.3218], ["O", "8j", 0.1272, 0.3491, 0.6037], ["O", "8j", 0.1418, 0.3566, 0.0397]], "relaxed_in": "r²SCAN", "starting_structure": "a guess, made by putting other elements into another crystal's structure, and relaxing or resizing it with learned potentials"}, "values": {"static_permittivity": 6.77, "electronic_permittivity": 2.95, "ionic_permittivity": 3.82, "refractive_index": 1.72, "principal_refractive_indices": [1.707, 1.715, 1.731], "birefringence": 0.024, "reflectance_below_the_gap": 0.07, "electronic_polarisability_Å3_per_formula_unit": 9.44, "static_permittivity_tensor": [[6.67, 0, -0.19], [0, 6.76, 0], [-0.19, 0, 6.87]], "electronic_permittivity_tensor": [[2.97, 0, -0.03], [0, 2.91, 0], [-0.03, 0, 2.96]], "born_charges_e": [{"site": "Ca1", "mean": 2.89, "tensor": [[2.79, 0, -0.11], [0, 2.94, 0], [0.03, 0, 2.96]]}, {"site": "Ca2", "mean": 2.9, "tensor": [[3.11, 0, -0.08], [0, 2.8, 0], [-0.2, 0, 2.77]]}, {"site": "Mo1", "mean": 3.71, "tensor": [[3.9, 0, -0.19], [0, 3.6, 0], [0, 0, 3.64]]}, {"site": "Mo2", "mean": 3.72, "tensor": [[3.64, 0, 0.1], [0, 3.61, 0], [-0.02, 0, 3.9]]}, {"site": "O1", "mean": -2.01, "tensor": [[-2.75, 0, 0.95], [0, -1.34, 0], [1.0, 0, -1.93]]}, {"site": "O2", "mean": -1.58, "tensor": [[-0.82, 0, -0.36], [0, -0.74, 0], [-0.3, 0, -3.17]]}, {"site": "O3", "mean": -1.83, "tensor": [[-1.57, 0.74, 0.79], [0.69, -1.6, -0.7], [0.55, -0.64, -2.32]]}, {"site": "O4", "mean": -1.48, "tensor": [[-1.93, -1.03, -0.64], [-1.05, -1.55, -0.52], [-0.52, -0.37, -0.96]]}, {"site": "O5", "mean": -1.51, "tensor": [[-1.44, -1.16, -0.31], [-1.02, -2.29, -0.49], [-0.28, -0.47, -0.81]]}], "infrared_active_frequencies_cm-1": [52, 53, 79, 103, 130, 135, 137, 144, 161, 233, 236, 248, 250, 266, 273, 288, 291, 296, 304, 334, 348, 354, 359, 386, 392, 735, 809, 811, 882, 917, 918, 950, 968], "permittivity_that_each_adds": [0.01, 0.06, 0.02, 0.01, 0.01, 0.24, 0.44, 0.02, 0.03, 0.54, 0.46, 0.13, 0.36, 0.16, 0.19, 0.01, 0.01, 0.0, 0.02, 0.02, 0.06, 0.01, 0.03, 0.13, 0.17, 0.22, 0.07, 0.07, 0.07, 0.09, 0.11, 0.03, 0.01], "other_optical_frequencies_cm-1": [-7, 38, 49, 59, 73, 79, 81, 110, 117, 136, 139, 147, 226, 245, 249, 257, 263, 274, 289, 298, 317, 331, 339, 342, 349, 361, 376, 397, 758, 776, 838, 867, 899, 904, 955, 969], "highest_polar_longitudinal_frequency_cm-1": 997}, "measured": ["Measured on CaMoO4 (I41/a): highest zone-centre phonon 877 cm⁻¹ (Raman spectroscopy).", "Measured on CaMoO4 (scheelite, I41/a): highest zone-centre phonon 880 cm⁻¹ (powder, Raman).", "Measured on CaMoO4 (powellite, tetragonal, I41/a): refractive index 1.974 (at 589 nm).", "Measured on CaMoO4 (powellite, I41/a): refractive index 2.", "Measured on CaMoO4 (powellite, I41/a): size of the birefringence 0.011 (at 589 nm).", "Measured on CaMoO4 (I41/a): static permittivity 10.8 (ceramic, at microwave frequency).", "Measured on CaMoO4 (I41/a): static permittivity 9.5 (ceramic, microwave, sintered with Y2O3-Li2O aid at 775 C).", "Measured on CaMoO4 (I41/a): static permittivity 9.5 (ceramic, microwave frequency, sintered with Y2O3-Li2O aid)."], "ground_state": {"method": "r²SCAN", "program": "dft", "energy_above_hull_meV_per_atom": 70, "magnetic_order": "none"}, "notes_on_the_results": {"notes": ["Of the 3.82 that the ions add to the mean permittivity, 0.54 comes from the vibration at 233 cm⁻¹ (kinetic energy 67% Ca and 26% O), 0.46 from that at 236 cm⁻¹ (64% Ca, 25% O and 11% Mo) and 0.44 from that at 137 cm⁻¹ (67% O and 28% Ca).", "The lowest optical vibration's kinetic energy is 48% O, 31% Mo and 21% Ca, and the highest one's 98% O.", "The lowest frequency is too near zero to tell whether the crystal would distort, since for such a vibration a real one under 25 cm⁻¹ can't be told from an imaginary one.", "By site, the lowest vibration's kinetic energy is 24% Mo2, 21% O2, 12% Ca1 and 11% O5.", "The structure's symmetry forbids piezoelectricity.", "The remaining notes are on the crystal's structure and ground state.", "The crystal lies 70 meV per atom above another structure of this formula, a measured one (COD 1570754) in space group I4_1/a."]}, "run_times": {"this_property": ["r²SCAN DFPT Γ-point phonons, permittivity and Born charges with their ground state (24 atoms, 24 k-points, further k-points of its own for the field's response): 51 s on 16 vCPUs (AMD EPYC)."]}}